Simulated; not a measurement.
{"material": "rutile TiO₂, as a (101) film clamped to the lattice of RhO₂", "wanted": "its permittivity, soft modes and gap, as a capacitor's dielectric", "series": ["rutile TiO₂, as a (hkl) film clamped to the lattice of RhO₂: the film's plane changes", "rutile TiO₂, as a (101) film clamped to the lattice of an electrode: the electrode changes", "rutile TiO₂, as a (101) film strained towards the lattice of RhO₂: the share of the misfit changes"], "method": "Plane-wave PAW DFT in VASP 6.6.1 (a patched build, r10), at 0 K and without spin, in a neutral periodic cell, Ti₈O₁₆. It has a cutoff of 600 eV, mostly the GW potentials, a correction for Pulay stress, and 16 k-points, moved a quarter of a step off Γ. The learned potential PET-MAD searched for distortions from 33 shaken starts, and PBEsol relaxed its lowest minimum. Each functional relaxed the atoms and the lattice itself, and went on downhill wherever a vibration at Γ was unstable, alone or with a strain, whose stiffness was taken from the learned potential. So only distortions with this cell's period were tried. The film is a bulk cell with no surfaces, which can stretch and shear out of its plane. Its strain is counted from the stress-free cell's lattice in the same functional, made tetragonal at its own volume, and is positive in tension. The electrode gives only its lattice, which is relaxed in that functional without spin. The misfit is between the two crystals' lattices, each averaged to its ideal phase's symmetry. Force constants are by central differences: along all 69 directions in PBEsol, and along the soft and polar ones (15 in r²SCAN+rVV10 and 15 in the LDA) in the others, with PBEsol's between the rest. Optical permittivities and Born charges are by perturbation theory, which VASP doesn't have for meta-GGAs. So each permittivity that is labelled r²SCAN+rVV10 has that functional's structure and forces, but PBEsol's optical part and Born charges on that structure. For fields of 1 MV/cm, the atoms are relaxed at fixed strain under the field's forces on their zero-field Born charges, with the symmetry that the field leaves. Gaps are on a finer mesh through Γ. A hybrid's is for the r²SCAN+rVV10 structure, as PBEsol's gap there plus the hybrid's change from it on a coarse mesh. The dielectric-dependent hybrid is PBE0 with its share of exact exchange set to 1 over PBEsol's mean optical permittivity there.", "definitions": "Permittivities are relative and at fixed strain, for one domain with classical ions at 0 K, and have no part from moving walls, hopping defects or carriers. a, b and c are the conventional axes of the ideal rutile structure, as this cell deforms them. Where it shears them, values along a, b and c are along the three perpendicular directions that lie nearest to them. A mean is a third of the trace. A numerical range is for every force constant being 0.1 eV/Å² stiffer or softer, and a permittivity is given as over a value where a direction that carries a dipole is too flat to resolve. The permittivity between two fields is the change in electric displacement over the change in field, each applied to the relaxed cell. An axis's soft mode is the lowest transverse vibration that gives at least a tenth of the ions' permittivity along it, or else the one that gives most. Where several give about a tenth, a slight change in the forces can change which that is. Even with no strain, a film's plane can split equal vibrations, and so their share. A negative frequency is an imaginary one. A polar distortion is one that allows a polarisation which the ions on their ideal sites wouldn't, and may be only a dopant's off-centring. Shifts are from the nearest ideal sites, less the anions' mean shift. Their polarisation has no part from the electrons, and includes that of the atoms that move around a dopant or vacancy, which isn't ferroelectricity. Space groups hold within 0.012 Å, and coordinations are Hoppe's effective ones. A cell's framework is the bonds of the cations on Ti's sites, up to 1.3 times each one's mean length. The cell counts as its phase while it keeps most of the ideal framework's bonds, gains few others, and keeps roughly its shape, so it may be tilted, distorted, or rebuilt around a dopant.", "known_errors": ["Against measurements, where the first method is judged by marks that were set beforehand. In these checks alone, a cell with any polar distortion counts as having a 1/ε of 0, since none of the measured crystals is ferroelectric.", "1/ε of rutile, anatase, SnO₂ and GeO₂ at room temperature, in r²SCAN+rVV10, PBEsol and the LDA: 7 values are off by a mean 27%, 31% and 21%, or with signs −23%, −31% and −19% (mark 20%). That misses.", "1/ε of rutile, titanates and BaZrO₃ under 50 K, in r²SCAN+rVV10, PBEsol and the LDA: 6 values are off by a mean 32%, 49% and 31%, or with signs −27%, −49% and −2.7% (mark 20%). That misses.", "1/ε between undoped oxides or their axes, in r²SCAN+rVV10, PBEsol and the LDA: 20 changes are off by 23%, 24% and 26% of their mean size (mark 50%); the sign is right in 20, 20 and 20 of 20 (mark 80%). That passes. Scored again afterwards, with each polar cell's own permittivity: 20 changes are off by 24%, 26% and 26% of their mean size; the sign is right in 20, 19 and 20 of 20.", "Anatase's soft mode under strain, with no measurement on strained rutile, in r²SCAN+rVV10, PBEsol and the LDA: 3 changes are off by 113%, 121% and 62% of their mean size (mark 50%); the sign is right in 3, 3 and 3 of 3 (mark 100%). That misses.", "SrTiO₃'s permittivity between ±1 MV/cm at room temperature, from a fit that is probably extrapolated, and which of two directions in rutile a field lowers more, in r²SCAN+rVV10, PBEsol and the LDA: 1 value is off by 39%, 54% and 17%, or with signs 39%, 54% and 17% (mark 30%); the sign is right in 1, 1 and 1 of 1 (mark 100%). That misses.", "Undoped oxides' soft modes at room temperature, in r²SCAN+rVV10, PBEsol and the LDA: 11 values are off by a mean 17%, 27% and 15%, or with signs −14%, −27% and −9% (mark 15%). That misses.", "Lattice constants from rutile to RuO₂, IrO₂ and SnO₂, in r²SCAN+rVV10, PBEsol and the LDA: 6 changes are off by 10%, 17% and 16% of their mean size (mark 20%); the sign is right in 6, 6 and 6 of 6 (mark 100%). That passes.", "Undoped oxides' lattice constants at room temperature, in r²SCAN+rVV10, PBEsol and the LDA: 12 values are off by a mean 0.2%, 0.3% and 1.2%, or with signs −0.2%, −0.3% and −1.2% (mark 0.5%). That passes.", "Undoped oxides' optical permittivity, which for the first method is PBEsol's on its structure, in r²SCAN+rVV10, PBEsol and the LDA: 7 values are off by a mean 15%, 16% and 15%, or with signs 15%, 16% and 15% (mark 10%). That misses.", "Undoped oxides' gaps, mostly optical ones, in HSE06, the dielectric-dependent hybrid, r²SCAN+rVV10, PBEsol and the LDA: 18 values are off by a mean 8%, 6%, 29%, 42% and 40%, or with signs −2.6%, 3.0%, −29%, −42% and −40% (mark 10%); 11 changes are off by 38%, 20%, 38%, 48% and 43% of their mean size (mark 50%); the sign is right in 10, 11, 10, 9 and 10 of 11 (mark 80%). That passes.", "Undoped rutile TiO₂ is much too soft here. Its permittivity in r²SCAN+rVV10 is about 270 along a and 440 along c, against a measured 90 and 167 at room temperature, and 115 and 251 at 4 K (Samara and Peercy). So it probably turns polar too readily with strain or dopants. In PBEsol even the stress-free crystal distorts, by its vibration at (½, ½, ¼), which the real one doesn't.", "A ferroelectric cell's permittivity is that of one frozen domain. So a dopant or strain that makes it more polar can lower it here, and yet raise it at room temperature, by bringing the Curie point nearer. No such permittivity has a check against measurements.", "A finer k-mesh moved a soft mode's force constant by up to 0.1 eV/Å² in rutile, anatase and SrTiO₃, which is about 3% of a permittivity of 100, and 30% of one of 1,000. Equivalent axes can differ by as much. Four cases were repeated whole on finer meshes, which moved their gaps by under 1%.", "In the first 63 repeats in Quantum ESPRESSO, with other potentials, PBEsol's 1/ε differed by a median 3%. Soft crystals differed more: KTaO₃'s permittivity was about 330 here and 2,500 there, and BaO's 109 and 75.", "The learned potential slightly favours polar forms. Of the first 135 cells that were searched again from another seed, two ended lower, by 1 and 4 meV per formula unit. "], "static_permittivity_normal_to_the_film": {"r²SCAN+rVV10": 318, "PBEsol": 620, "LDA": 253}, "static_permittivity_along_a_b_c": {"r²SCAN+rVV10": [230, 156, 286], "PBEsol": [363, 191, 520], "LDA": [190, 124, 228]}, "mean_static_permittivity": {"r²SCAN+rVV10": 224, "PBEsol": 359, "LDA": 181}, "principal_static_permittivities": {"r²SCAN+rVV10": [156, 198, 318], "PBEsol": [191, 262, 620], "LDA": [124, 165, 253]}, "optical_permittivity_along_a_b_c": {"PBEsol on the r²SCAN+rVV10 structure": [7.6, 7.38, 8.78], "PBEsol": [7.58, 7.34, 8.77], "LDA": [7.66, 7.41, 8.8]}, "normal to the film": {"static_permittivity's_numerical_range": {"r²SCAN+rVV10": [299, 341], "PBEsol": [550, 720], "LDA": [241, 266]}, "permittivity_between_fields_of_±1_MV_per_cm": {"r²SCAN+rVV10": 248, "PBEsol": 321, "LDA": 217}, "polarisation_gained_in_each_field_uC_per_cm2": {"r²SCAN+rVV10": [21.91, 21.91], "PBEsol": [28.33, 28.33], "LDA": [19.16, 19.16]}, "energy_stored_in_each_field_J_per_cm3": {"r²SCAN+rVV10": [9.77, 9.77], "PBEsol": [10.72, 10.72], "LDA": [8.86, 8.86]}}, "soft_mode_along_a_b_c_per_cm": {"r²SCAN+rVV10": [115, 147, 115], "PBEsol": [83, 133, 83], "LDA": [128, 162, 128]}, "its_share_of_the_ions'_permittivity": {"r²SCAN+rVV10": [0.75, 0.93, 0.44], "PBEsol": [0.69, 0.89, 0.68], "LDA": [0.82, 0.91, 0.32]}, "the_cell's_lowest_and_highest_optical_vibration_per_cm": {"PBEsol": [41, 817]}, "gap_eV": {"r²SCAN+rVV10": 2.25, "PBEsol": 1.87, "LDA": 1.85, "HSE06": 3.43, "dielectric-dependent hybrid": 3.01}, "dielectric-dependent_hybrid's_share_of_exact_exchange": 0.126, "space_group": {"r²SCAN+rVV10": "P2_1/c", "PBEsol": "P2_1/c", "LDA": "P2_1/c"}, "a_b_c_A": {"r²SCAN+rVV10": [4.603, 4.472, 2.961], "PBEsol": [4.61, 4.467, 2.951], "LDA": [4.574, 4.428, 2.93]}, "angles_deg": {"r²SCAN+rVV10": [90.0, 89.1, 90.0], "PBEsol": [90.0, 88.9, 90.0], "LDA": [90.0, 88.9, 90.0]}, "volume_per_formula_unit_A3": {"r²SCAN+rVV10": 30.48, "PBEsol": 30.39, "LDA": 29.67}, "mean_polar_shift_of_Ti_along_a_b_c_A": {"r²SCAN+rVV10": [0.0, 0.0, 0.0], "PBEsol": [0.0, 0.0, 0.0], "LDA": [0.0, 0.0, 0.0]}, "as_a_film": {"normal_along_a_b_c": [0.54, 0.0, 0.84], "electrode's_a_c_A": {"r²SCAN+rVV10": [4.472, 3.085], "PBEsol": [4.467, 3.08], "LDA": [4.428, 3.061]}, "strain_of_a_c_that_sets_the_plane_percent": {"r²SCAN+rVV10": [-2.44, 4.56], "PBEsol": [-2.74, 4.78], "LDA": [-2.71, 4.85]}, "mean_stress_in_the_plane_GPa": {"r²SCAN+rVV10": -5.2, "PBEsol": -5.6, "LDA": -5.8}, "energy_over_the_stress-free_cell_meV_per_formula_unit": {"r²SCAN+rVV10": 14.7, "PBEsol": 18.1, "LDA": 17.6}}, "what_explains_them_in_r²SCAN+rVV10": {"by_element": {"Ti": {"mean_bond_A": 1.946, "shortest_bond_A": 1.937, "coordination": 6.0, "largest_shift_A": 0.0, "mean_PBEsol_born_charge_along_a_b_c_e": [6.52, 6.23, 7.59]}, "O": {"largest_shift_A": 0.05, "mean_PBEsol_born_charge_along_a_b_c_e": [-3.26, -3.12, -3.79]}}, "framework's_bonds": {"ideal": 48, "lost": 0, "new": 0}, "valence_edge": {"over_the_mean_potential_at_the_oxygen_cores_eV": 122.78, "elements'_shares": {"O": 0.97}}, "conduction_edge": {"over_the_mean_potential_at_the_oxygen_cores_eV": 125.03, "elements'_shares": {"Ti": 0.96}}}, "changes": {"from": "rutile TiO₂, as a (101) film at 0% biaxial strain", "1000 over the static permittivity normal to the film": {"r²SCAN+rVV10": 0.5, "PBEsol": 0.2, "LDA": 0.6, "methods_agree_on_the_sign": "too close to tell"}, "1000 over the mean static permittivity": {"r²SCAN+rVV10": 1.4, "PBEsol": 0.7, "LDA": 1.4, "methods_agree_on_the_sign": "yes"}, "the permittivity between fields of ±1 MV/cm normal to the film": {"r²SCAN+rVV10": -25.0, "PBEsol": -45.0, "LDA": -21.0, "methods_agree_on_the_sign": "yes"}, "the gap, in eV": {"r²SCAN+rVV10": 0.04, "PBEsol": 0.0, "LDA": 0.01, "HSE06": 0.03, "dielectric-dependent hybrid": 0.01, "methods_agree_on_the_sign": "too close to tell"}}, "r²SCAN+rVV10_structure": {"cell_A": [[4.602, 4.472, -0.127], [4.602, -4.472, -0.127], [-4.862, 0.0, -5.79]], "fractional_positions": {"Ti": "0.3750 0.8750 0.7500; 0.1250 0.6250 0.2500; 0.8750 0.3750 0.7500; 0.2500 0.2500 0.5000; 0.6250 0.1250 0.2500; 0.0000 0.0000 0.0000; 0.7500 0.7500 0.5000; 0.5000 0.5000 0.0000", "O": "0.3827 0.1783 0.7489; 0.3673 0.5717 0.7511; 0.0533 0.7577 0.4989; 0.4467 0.7423 0.5011; 0.1173 0.3217 0.2511; 0.1327 0.9283 0.2489; 0.1967 0.4923 0.0011; 0.8673 0.0717 0.7511; 0.8827 0.6783 0.7489; 0.5533 0.2577 0.4989; 0.9467 0.2423 0.5011; 0.6327 0.4283 0.2489; 0.3033 0.0077 0.9989; 0.6967 0.9923 0.0011; 0.6173 0.8217 0.2511; 0.8033 0.5077 0.9989"}}, "notes_on_the_results": {"doubts": ["The functionals differ more than twofold on the static permittivity normal to the film."]}, "run_times": ["a search with the learned potential PET-MAD, 3 runs (12 to 24 atoms): 54 to 64 s each on 16 vCPUs (AMD EPYC).", "PBEsol relaxation in VASP, 7 runs (12 to 24 atoms): 184 to 986 s each on 16 vCPUs (AMD EPYC, Intel Xeon).", "PBEsol forces on displaced atoms in VASP, 10 runs (24 atoms): 512 to 931 s each on 16 vCPUs (AMD EPYC, Intel Xeon).", "r²SCAN+rVV10 relaxation in VASP, 4 runs (12 to 24 atoms): 1,009 to 1,550 s each on 16 vCPUs (AMD EPYC).", "PBEsol permittivity and Born charges by perturbation theory in VASP, 3 runs (24 atoms): 672 to 1,226 s each on 16 vCPUs (AMD EPYC).", "r²SCAN+rVV10 forces on displaced atoms in VASP, 6 runs (24 atoms): 523 to 834 s each on 16 vCPUs (AMD EPYC, Intel Xeon).", "r²SCAN+rVV10 relaxation under constant forces in VASP, 2 runs (24 atoms): 989 to 2,282 s each on 16 vCPUs (AMD EPYC).", "r²SCAN+rVV10 levels on a fine mesh in VASP (24 atoms): 540 s on 16 vCPUs (AMD EPYC).", "PBEsol relaxation under constant forces in VASP (24 atoms): 398 s on 16 vCPUs (AMD EPYC).", "PBEsol levels on a fine mesh in VASP, 3 runs (24 atoms): 200 to 295 s each on 16 vCPUs (AMD EPYC).", "LDA relaxation in VASP, 3 runs (12 to 24 atoms): 345 to 1,297 s each on 16 vCPUs (AMD EPYC).", "LDA forces on displaced atoms in VASP, 2 runs (24 atoms): 286 to 714 s each on 16 vCPUs (AMD EPYC, Intel Xeon).", "LDA permittivity and Born charges by perturbation theory in VASP (24 atoms): 821 s on 16 vCPUs (Intel Xeon).", "LDA relaxation under constant forces in VASP (24 atoms): 379 s on 16 vCPUs (AMD EPYC).", "LDA levels on a fine mesh in VASP (24 atoms): 163 s on 16 vCPUs (AMD EPYC).", "HSE06 single point in VASP, 2 runs (24 atoms): 598 to 667 s each on 32 vCPUs (AMD EPYC).", "dielectric-dependent hybrid single point in VASP (24 atoms): 413 s on 32 vCPUs (Intel Xeon)."]}